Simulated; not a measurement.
{"formula": "Cs2Sc2Sb2O7", "space_group": "P-3m1", "property": "orbital make-up of the electronic states", "method": {"name": "r²SCAN, with Löwdin's projections of the states", "program": "our DFT code", "known_error": "In our tests on 61 crystals, our DFT code and VASP agreed within 0.05 eV on a centre and 1 point on a share nine times in ten, but another choice of orbitals often changes a share by 10 to 60% of itself, and typically moves a centre by 0.1 eV, or by 0.3 for an early metal's d and 0.7 for a metal's p."}, "notes": ["Our DFT code projects the states on free atoms' orbitals, made orthogonal by Löwdin's method, and our own script averages over energy, so counts and shares are approximate.", "A shell's centre is the mean energy of the middle 80% of its filled states, over all its element's atoms, and its marks are the means around their 10% and 90% points. Its count includes its share of the bonds, so a formally empty shell has one too.", "What a shell has below the lowest energy that is counted, as in the 2s bands of N, O and F, is left out, so its count can be short.", "Energies are from the valence-band top, and states are counted down to −12 eV, or −17 for Cs 5p and Sb 5s. A shell may have gaps between its marks, so its centre is a mean and needn't be a level. Weight in a distant band can pull a mark far out, and the centre too.", "The shares of the highest filled and the lowest empty state are means over any states that are degenerate with them. Those within 0.3 eV can differ, since a flatter band nearby can outweigh that state.", "The rest of the states lies in shells that aren't named, such as most elements' outer s, or in no orbital, as between the atoms. Most metals' empty p shells aren't projected on, so their neighbours' counts and shares take in part of that weight.", "The empty d shell of Cs isn't projected on, so the other atoms' shares take in part of that weight.", "The d shell of Sc is wide enough to take in part of the neighbours' states, so its weight in the filled states can be too high.", "These states are calculated without spin–orbit coupling, which would split Cs 5p and Sb 5p.", "The remaining notes are on the crystal's structure and ground state.", "The gap in r²SCAN is typically 20 to 30% too narrow, by our tests."], "values": {"filled_shells": {"Cs 5p": {"electrons_per_atom": 5.9, "centre_eV": -6.82, "lower_mark_eV": -7.2, "upper_mark_eV": -6.2}, "Sc 3d": {"electrons_per_atom": 1.3, "centre_eV": -1.97, "lower_mark_eV": -4.0, "upper_mark_eV": -0.9}, "Sb 5s": {"electrons_per_atom": 1.4, "centre_eV": -5.54, "lower_mark_eV": -7.3, "upper_mark_eV": -0.1}, "Sb 5p": {"electrons_per_atom": 1.6, "centre_eV": -2.67, "lower_mark_eV": -3.5, "upper_mark_eV": -0.2}, "O 2p": {"electrons_per_atom": 5.0, "centre_eV": -1.85, "lower_mark_eV": -4.1, "upper_mark_eV": -0.7}}, "shares_within_0.3_eV_of_the_valence_band_top_percent": {"O 2p": 58, "Sb 5p": 18, "Sb 5s": 17, "Sc 3d": 2, "the rest": 6}, "shares_within_0.3_eV_of_the_conduction_band_bottom_percent": {"Sb 5p": 47, "O 2p": 13, "Sc 3d": 3, "Sb 5s": 1, "the rest": 36}, "shares_of_the_highest_filled_state_percent": {"O 2p": 55, "Sb 5s": 21, "Sb 5p": 19, "the rest": 4}, "shares_of_the_lowest_empty_state_percent": {"Sb 5p": 47, "O 2p": 11, "Sc 3d": 3, "the rest": 39}}, "structure": {"cell": {"a": 6.16, "c": 8.994}, "sites": [["Cs", "2d", "1/3", "2/3", 0.4033], ["Sc", "2c", 0, 0, 0.211], ["Sb", "2d", "1/3", "2/3", 0.831], ["O", "1a", 0, 0, 0], ["O", "6i", 0.1775, 0.8225, 0.7169]], "relaxed_in": "r²SCAN", "starting_structure": "a calculated one from the Open Quantum Materials Database"}, "ground_state": {"method": "r²SCAN", "program": "our DFT code", "energy_above_hull_meV_per_atom": 61, "magnetic_order": "none"}, "notes_on_the_results": {"notes": ["The highest energy at which Cs 5p holds most of the states is −6.39 eV, and the next band begins 2.90 eV above that."]}, "run_times": {"this_property": ["Our DFT code, r²SCAN single point with density of states (13 atoms, 75 k-points, 847-point k-mesh for the density of states): 25 s on 16 vCPUs (Intel Xeon)."]}}